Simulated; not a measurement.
{"formula": "SiO2", "space_group": "P6_222", "property": "band gap", "method": {"name": "HSE06, without phonons or spin–orbit coupling, but for the values that name the coupling", "program": "dft"}, "notes": ["HSE06's band edges were sought on its k-mesh, at points where the ground state's bands lie at or near their edges, and where its own levels pointed to a narrower gap. So a place that symmetry doesn't fix is usually taken from those bands, and is only rough.", "Coordinates of k are in the reciprocal axes of the conventional cell.", "The remaining notes are on the crystal's structure and ground state.", "A real form can lie above another if it is made at high pressure or temperature. DFT can also misrank two forms, as r²SCAN puts rutile above anatase, and hcp Co above bcc."], "caution": "The crystal's structure or ground state is in some doubt; see the notes after the results.", "structure": {"cell": {"a": 5.06, "c": 5.54}, "sites": [["Si", "3c", 0.5, 0, 0], ["O", "6j", 0.2083, 0.4166, 0.5]], "relaxed_in": "r²SCAN", "starting_structure": "a measured one from the Crystallography Open Database"}, "values": {"band_gap_eV": 7.5, "gap_type": "indirect", "valence_top_at": "near k = (0, 0, 0.43)", "conduction_bottom_at": "Γ", "least_direct_gap_eV": 7.69, "least_direct_gap_at": "Γ", "band_gap_with_spin_orbit_eV": 7.5}, "measured": ["Measured on SiO2 (phase not stated): band gap 8.8 eV (approximate value).", "Measured on SiO2 (phase not stated): band gap 9.0 eV (300 K).", "Measured on SiO2 (α-quartz, P3121): band gap 8.9 eV.", "Measured on SiO2 (P42/mnm): optical gap 8.75 eV (single crystal, 290 K, optical absorption threshold)."], "ground_state": {"method": "r²SCAN", "program": "dft", "energy_above_hull_meV_per_atom": 10, "band_gap_eV": 6.29, "magnetic_order": "none"}, "notes_on_the_results": {"notes": ["Spin–orbit coupling doesn't change the gap in r²SCAN on this structure, and so is taken not to change HSE06's.", "The remaining notes are on the crystal's structure and ground state.", "The crystal lies 10 meV per atom above another structure of this formula, a measured one (COD 9005017) in space group P3_221."], "on_the_method": {"known_error": "In our tests on 19 crystals other than halides to which it gave over 6 eV, HSE06 missed the measured gap, mostly an edge of absorption, by 0.65 eV on average, and was usually too narrow."}}, "run_times": {"this_property": ["HSE06 single point with band energies (9 atoms, 4×4×4 k-mesh, bands at 1 k-point): 10 s on 16 vCPUs (Intel Xeon).", "r²SCAN+SOC single point with band energies (9 atoms, 100 k-points, with a search for the band edges): 14 s on 16 vCPUs (AMD EPYC).", "Together these used 6.4 vCPU-minutes.", "Of these, the runs added for a study of the band edges with spin–orbit coupling used 3.7 vCPU-minutes."]}}